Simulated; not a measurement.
{"formula": "Mg3PtO2(BO3)2", "space_group": "C2/m", "property": "band gap", "method": {"name": "HSE06, without phonons or spin–orbit coupling, but for the values that name the coupling", "program": "dft", "known_error": "We have no test on such crystals, and in our tests on nine compounds of Pd, Pt or Ir without moments, none an oxide, fluoride or chloride, HSE06 missed the measured gap by 0.3 eV on average, either way."}, "notes": ["If this gap lies between the filled and the empty d levels of Pt, excitations within that shell can absorb light far below it.", "HSE06's band edges were sought on its k-mesh, at points where the ground state's bands lie at or near their edges, and where its own levels pointed to a narrower gap. So a place that symmetry doesn't fix is usually taken from those bands, and is only rough.", "The change that spin–orbit coupling makes to the gap is from HSE06 made self-consistent with it.", "Coordinates of k are in the reciprocal axes of the conventional cell."], "structure": {"cell": {"a": 16.818, "b": 3.118, "c": 5.214, "beta": 90.37}, "sites": [["Mg", "2a", 0, 0, 0], ["Mg", "4i", 0.185, 0, 0.3338], ["Pt", "2d", 0, 0.5, 0.5], ["B", "4i", 0.3503, 0, 0.1572], ["O", "4i", 0.0589, 0, 0.342], ["O", "4i", 0.3088, 0, 0.38], ["O", "4i", 0.3223, 0, 0.9164], ["O", "4i", 0.4363, 0, 0.1704]], "relaxed_in": "r²SCAN", "starting_structure": "a calculated one from the Open Quantum Materials Database"}, "values": {"band_gap_eV": 4.09, "gap_type": "indirect", "valence_top_at": "Γ", "conduction_bottom_at": "near k = (0.09, 0.37, 0.04)", "least_direct_gap_eV": 4.3, "least_direct_gap_at": "near k = (0, 0.51, 0)", "band_gap_with_spin_orbit_eV": 4.17, "least_direct_gap_with_spin_orbit_eV": 4.32}, "ground_state": {"method": "r²SCAN", "program": "dft", "energy_above_hull_meV_per_atom": 0, "band_gap_eV": 2.78, "band_gap_with_spin_orbit_eV": 2.8, "magnetic_order": "none"}, "run_times": {"this_property": ["HSE06 single point with band energies, 2 runs (14 atoms): 14 s (36 k-points, bands at 2 k-points) and 18 s (100 k-points, bands at 8 k-points) on 16 vCPUs (AMD EPYC).", "HSE06+SOC single point with band energies (14 atoms, 36 k-points, bands at 2 k-points): 72 s on 16 vCPUs (AMD EPYC).", "Together these used 28 vCPU-minutes."]}}